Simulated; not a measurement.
{"formula": "(HCl)(Cl2)", "space_group": "P-1", "property": "refractive index and optical absorption", "method": {"name": "r²SCAN+rVV10 by independent particles, moved to HSE06's gap, without excitons, local fields, phonons or spin–orbit coupling", "program": "dft", "known_error": "In our tests on three crystals of molecules or rare-gas atoms the refractive index was 6 to 9% too high, partly because their relaxed cells are denser than the measured ones."}, "notes": ["Local fields, which are strong in a molecule or a molecular ion, would lower the index most along its bonds, and can halve the birefringence.", "The onsets rest on HSE06's gap, which is too narrow in such crystals, and leave out excitons, which lower a real edge and so take back much of that error, or reverse it. In our two tests, that gap lay 0.3 and 0.4 eV above the measured edge of absorption.", "Coordinates of k are in the reciprocal axes of the conventional cell.", "The remaining notes are on the crystal's structure and ground state.", "In a crystal of molecules, the gap in r²SCAN+rVV10 was typically 35 to 45% narrower than by G₀W₀ in our tests."], "caution": "The crystal's structure or ground state is in some doubt; see the notes after the results.", "structure": {"cell": {"a": 4.616, "b": 6.258, "c": 6.675, "alpha": 70.78, "beta": 103.42, "gamma": 94.48}, "sites": [["H", "2i", 0.233, 0.3839, 0.2428], ["Cl", "2i", -0.0031, 0.7505, 0.7512], ["Cl", "2i", 0.3768, 0.8769, 0.253], ["Cl", "2i", 0.377, 0.3737, 0.753]], "relaxed_in": "r²SCAN+rVV10", "starting_structure": "a guess, made by putting other elements into another crystal's structure, and relaxing or resizing it with learned potentials"}, "values": {"refractive_index_at_long_wavelengths": 1.75, "electronic_permittivity": 3.13, "refractive_index_at_589_nm": 1.79, "refractive_index_at_589_nm_by_polarisation": {"perpendicular to the ab plane": 1.54, "at 39° from a": 1.64, "at 34° from b": 2.19}, "birefringence_at_long_wavelengths": 0.58, "birefringence_at_589_nm": 0.655, "abbe_number": 27, "onset_of_direct_absorption_at_1_per_μm_eV": 4.29, "onset_above_band_gap_eV": 0.25, "onset_of_direct_absorption_at_10_per_μm_eV": 5.18, "direct_absorption_at_589_nm_per_μm": 0, "efficiency_of_an_ideal_solar_cell_0.5_μm_thick_by_direct_absorption_percent": 0.0}, "ground_state": {"method": "r²SCAN+rVV10", "program": "dft", "energy_above_hull_meV_per_atom": 7, "magnetic_order": "none"}, "notes_on_the_results": {"notes": ["Every transition is moved up by 1.25 eV, which makes the least direct gap 4.13 eV, as in HSE06. The band gap in HSE06 is 4.03 eV, and without phonons nothing is absorbed between the two.", "The transition across r²SCAN+rVV10's least direct gap, at the zone-boundary point k = (0, 0.5, 0.5), is forbidden or nearly so: its Kane energy 2|p|²/m is under 0.01 eV. The first transition at that point whose mean Kane energy is 1 eV or more lies 0.94 eV higher.", "Some polarisation reaches 1 per μm at 4.24 eV, and at 8.22 eV all of them do, a spread of 3.98 eV. The first polarisation lies at 41° from b and the last at 41° from a, 58° apart.", "Up to 11 eV, the mean ε₂, smoothed by 0.1 eV, has peaks of 8.4 at 5.4 eV, 2.3 at 8.9 eV and 4.7 at 9.7 eV.", "The mean indices, the absorption, its onsets and the efficiency are from n and k averaged over the three principal polarisations, whose permittivities are the eigenvalues of the complex tensor. The electronic permittivity is the mean of those eigenvalues in the static limit, and so needn't be the mean index squared.", "The remaining notes are on the crystal's structure and ground state.", "The crystal's relaxation moved far from the starting structure."]}, "run_times": {"this_property": ["HSE06 single point with band energies (8 atoms, 60 k-points, bands at 8 k-points): 12 s on 16 vCPUs (Intel Xeon).", "r²SCAN+rVV10 single point with independent-particle optics (8 atoms, 96 k-points, 48-point k-mesh for the optics, 56 bands, k·p interpolation between the k-points): 41 s on 4 vCPUs (Intel Xeon).", "r²SCAN+rVV10 single point with independent-particle optics (8 atoms, 96 k-points, 1 k-point for the optics, 16 empty bands): 24 s on 4 vCPUs (Intel Xeon).", "Together these used 7.5 vCPU-minutes."]}}